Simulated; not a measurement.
{"formula": "ZrTiAl2", "space_group": "P4/mmm", "property": "electric field gradients and quadrupole couplings", "method": {"name": "r²SCAN", "program": "dft", "known_error": "In our tests on 74 crystals, none a known magnet or with a U, 83 quadrupole couplings lay typically 10% from the measured ones, but small ones can be far off, and in four salts with nearly degenerate d orbitals Fe's Mössbauer splittings were mostly 1.6 to 3 times too large."}, "notes": ["The gradients are for atoms at rest. Vzz is the tensor's principal value of largest size. A coupling is the size of eQVzz/h, for the isotope's tabulated quadrupole moment Q (Stone, IAEA, INDC(NDS)-0833, 2021)."], "caution": "Some of these results are doubtful; see the notes after them.", "structure": {"cell": {"a": 2.939, "c": 8.174}, "sites": [["Zr", "1a", 0, 0, 0], ["Ti", "1b", 0, 0, 0.5], ["Al", "2h", 0.5, 0.5, 0.264]], "relaxed_in": "r²SCAN", "starting_structure": "a calculated one from the Alexandria database"}, "values": {"sites": {"Zr": {"Vzz_1e21_V_per_m2": 2.68, "asymmetry": 0.0, "isotope": "91Zr", "quadrupole_coupling_size_MHz": 11.4, "highest_NQR_line_MHz": 3.43}, "Ti": {"Vzz_1e21_V_per_m2": 2.84, "asymmetry": 0.0, "isotope": "49Ti", "quadrupole_coupling_size_MHz": 17.0, "highest_NQR_line_MHz": 3.64}, "Al": {"Vzz_1e21_V_per_m2": -2.42, "asymmetry": 0.0, "Vzz_axis": "along c", "isotope": "27Al", "quadrupole_coupling_size_MHz": 8.57, "highest_NQR_line_MHz": 2.57}}}, "ground_state": {"method": "r²SCAN", "program": "dft", "energy_above_hull_meV_per_atom": 58, "magnetic_order": "ferromagnetic", "kind_of_order_is_decided_in_this_method": false}, "notes_on_the_results": {"notes": ["The run for the nuclei lost most of the crystal's weak moments, so its values aren't those of the magnetic state.", "By Löwdin's projections, Al's p orbital along the axis of Vzz holds 0.94 electrons, and the two across it 0.75 each on average. These counts move charge from anions to cations, so they compare only between sites with like neighbours, and to about 0.03 electron. In our tests an imbalance of under 0.2 electron followed the gradient poorly.", "At Zr and Ti, a coarser mesh of k-points may change the gradient by up to a quarter, or by 0.04 × 10²¹ V/m² where it is small.", "The remaining notes are on the crystal's structure and ground state.", "Another structure of this formula, one from Alexandria in space group P4/mmm too but with its atoms arranged differently, lies 28 meV per atom below the crystal.", "The magnetic order is undecided, since the lowest states are too close to rank with confidence. DFT often gives a metal weak moments that the real one lacks, so this one's may not be real."]}, "run_times": {"this_property": ["r²SCAN single point with electric field gradients, 2 runs (4 atoms, spin-polarised): 74 s (14,112 k-points) and 1.8 min (5,488 k-points) on 16 vCPUs (AMD EPYC).", "r²SCAN single point (4 atoms, 3,072 k-points, spin-polarised): 96 s on 4 vCPUs (Intel Xeon).", "Together these used 55 vCPU-minutes."]}}